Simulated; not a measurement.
{"formula": "Y4PdCu3", "space_group": "Pmm2", "property": "Bader charges", "method": {"name": "r²SCAN, with Bader's analysis of the density", "program": "our DFT code", "known_error": "In our tests on over 100 crystals, our DFT code's and VASP's mean charges of an element differed by 0.01 e in the median, and by about 0.3 e at most, in perchlorates, where our DFT code's match a calculation with all the electrons."}, "notes": ["Sites are numbered by element in the order of the structure's list, and are given only where an element's atoms differ by 0.05 e or more.", "A Bader charge is not an oxidation state: in a salt it's usually smaller, and in an alloy it also counts how the atoms share the space.", "Our own script averages the atoms' charges, and gives any maximum of the density on a bond between two like atoms of a non-metal or metalloid to those atoms.", "Electrons between the atoms, as in an electride, count as an atom's unless the density has a maximum there."], "structure": {"cell": {"a": 3.744, "b": 4.494, "c": 10.357}, "sites": [["Y", "1a", 0, 0, 0], ["Y", "1b", 0, 0.5, 0.2766], ["Y", "1c", 0.5, 0, 0.4986], ["Y", "1d", 0.5, 0.5, 0.7765], ["Pd", "1a", 0, 0, 0.7152], ["Cu", "1b", 0, 0.5, 0.561], ["Cu", "1c", 0.5, 0, 0.2085], ["Cu", "1d", 0.5, 0.5, 0.0673]], "relaxed_in": "r²SCAN", "starting_structure": "a calculated one from the Alexandria database"}, "values": {"mean_charges_e": {"Y": 1.54, "Pd": -1.81, "Cu": -1.45}, "charges_of_unlike_sites_e": {"Y1": 1.54, "Y2": 1.5, "Y3": 1.54, "Y4": 1.58, "Cu1": -1.37, "Cu2": -1.5, "Cu3": -1.48}, "mean_basin_volumes_Å3": {"Y": 17.4, "Pd": 28.9, "Cu": 25.2}}, "ground_state": {"method": "r²SCAN", "program": "our DFT code", "energy_above_hull_meV_per_atom": 6, "magnetic_order": "none"}, "run_times": {"this_property": ["Our DFT code, r²SCAN single point with Bader charges (8 atoms, 504 k-points): 66 s on 4 vCPUs (Intel Xeon)."]}}